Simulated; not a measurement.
{"step": "Mo(NH2)Br* + H* → Mo(NH2)* + HBr*", "face": "β-Mo₂N(001)", "about": "Part of a network of reactions for the thermal atomic layer deposition of Mo2N on itself. The slab was cut from the crystal at rev-vdW-DF2's lattice (a = 4.244, c = 7.987 Å), and is 10.3 Å thick, with its lowest 67% of atoms held and Mo and N outermost. In rev-vdW-DF2 it had the lowest surface energy of 12 endings with the film's own formula, of 8 low-index faces that aren't polar, each in its smallest cell. In rev-vdW-DF2's tests of this slab with Cl, CO and an adatom, a finer k-mesh than the energies' moved an energy of adsorption by up to 0.03 eV (1.3%), a wider cell (where the site was the same) by 0.01 eV (0.4%), and more held layers by 0.01 eV (0.6%), where the percentages are of those energies' mean size. In rev-vdW-DF2 3.5% of the bulk crystal's phonon modes are imaginary, down to 125i cm⁻¹, so it may distort, though this slab didn't. By that functional's static energies this ending would take up more N wherever the film is stable, so a lone fragment here binds to a face that would probably be partly covered. Vibrations are taken on a rigid slab, so by the reduced mass the stretch of a bond to one of its N, other than H's, can be a quarter or more too low. The film is taken to be this form of the crystal, though it may grow in another, or be amorphous.", "method": "Plane-wave PAW DFT in our DFT code. rev-vdW-DF2 made the structures and vibrations, from starts that learned potentials proposed, and r²SCAN+rVV10, optB88-vdW and RPBE are single points on those structures. optB88-vdW is close kin to rev-vdW-DF2, so their agreement shows little, and RPBE has no dispersion, so it binds large fragments too weakly. A star marks what is adsorbed. Each fragment is alone in its cell on a clean face, where a film that grows is crowded and rough. Energies are electronic, with no zero-point energy unless they say so. The slab is Mo72N36, with its lowest 72 atoms held, in a cell of 1.08 nm² by 27.5 Å, with a dipole correction. Its k-mesh is 2×2 shifted for structures and 3×3 shifted for energies, which are extrapolated from a Gaussian smearing of 0.2 eV. Each energy had a search for lower electronic states. rev-vdW-DF2's also tested for a magnet, and the other methods have spin only where it found one. Wavenumbers are with the slab held still, so by the reduced mass the stretch of a bond to one of its atoms is too low, by up to about half where that atom is much the lighter. Reactants and products are each at their lowest found, and apart, from runs that aren't among those timed here. Atoms count as bonded within 1.22 times the sum of their covalent radii plus 0.1 Å, and hollows of different stacking aren't told apart.", "search": "The learned potential PET-MAD began 18 scans and 40 guesses with the bonds half made, and refined the lowest. Another learned potential climbed from 32 copies of the lowest tops. DFT tried 2 of the lowest paths, and a lower one may exist. Moves between sites and conformers are taken to be faster than the step. One calculator jumped between all these structures, which is the likely cause of any warning on its trajectory's energy.", "known_errors": ["Against 15 barriers of small molecules on Ru, Rh, Ir and NiAl, derived from measurements (three are those of functionals that match molecular beams, one of them RPBE), the mean absolute error was 0.41 eV (46% of the mean size) in rev-vdW-DF2, 0.50 (55%) in r²SCAN+rVV10, 0.35 (39%) in optB88-vdW and 0.16 (18%) in RPBE. On average rev-vdW-DF2 put the 7 from the gas 0.56 eV (77%) too low, the 5 splittings on the surface 0.29 eV (31%) too low and the 3 recombinations 0.28 eV (22%) too high. In rev-vdW-DF2, 29 differences between them of over 0.2 eV (0.87 on average) were 58% off, and 86% had the right sign. So rev-vdW-DF2 missed our pass mark (0.2 eV and 25%, with differences under 50% off and 85% right in sign). RPBE met it. Trends between faces are barely tested. No measured case had a halogen, a precursor or a large ligand, or was on Mo or a silicide.", "In all 26 whole reactions that were checked against tabulated enthalpies (of metal halides, carbonyls and RuO₄), all four methods put the way from the gaseous precursor to the film too far uphill, by a mean 1.6 to 1.9 eV a molecule (47% to 57% of the mean size). Their spread doesn't show this error, and how it's shared among the steps is unknown.", "A random 162 steps were searched again on PET-MAD alone, about three times as hard and from another seed. In rev-vdW-DF2 its top was over 0.1 eV lower (about 14% of a typical barrier) in 24, and that much higher in 11. Only 10 of the lower ones were converged saddles that lead to the products, and those were at most 0.5 eV lower.", "As a test of the program alone, VASP made r²SCAN+rVV10 single points on the same structures for 1099 steps of smaller fragments without spin. Its barriers differed from our DFT code's by a mean 0.004 eV (0.6% of their mean size), and by at most 0.03."], "outcome": "The top is a saddle that was converged on DFT's forces, with a negative curvature along its mode. DFT relaxations from its two sides gave the structures before and after it. Those could stop at 0.05 eV/Å, so either may be a shelf and no true minimum. It's the highest point of a path of several stages, not all of which DFT followed.", "top_above_the_reactants_eV": {"rev-vdW-DF2": 2.66, "r²SCAN+rVV10": 2.91, "optB88-vdW": 2.63, "RPBE": 2.53, "range": "0.38 eV, 14% of their mean size (0.28 eV without RPBE)"}, "reaction_energy_eV": {"rev-vdW-DF2": 2.65, "r²SCAN+rVV10": 2.76, "optB88-vdW": 2.67, "RPBE": 2.63, "range": "0.13 eV, 5% of their mean size (0.11 eV without RPBE)", "signs": "agree"}, "rates": {"about": "By transition-state theory, at kT/h over the highest in free energy of the top and the two sides, with no tunnelling, diffusion or count of equivalent paths. Where two fragments meet, a constant is per site, and is to be multiplied by both coverages. The adsorbate's atoms vibrate harmonically on a rigid slab, with imaginary modes and those under 50 cm⁻¹ raised to that, which understates the entropy of what is loosely bound.", "°C": [200, 300, 400], "forward": {"rev-vdW-DF2_zero_point_change_to_the_top_eV": -0.04, "rev-vdW-DF2_prefactor_over_the_top_at_300_°C_per_s": "2.0e+13", "log10_rate_constant_per_s": {"rev-vdW-DF2": [-14.8, -9.7, -6.3], "r²SCAN+rVV10": [-17.3, -11.9, -8.1], "optB88-vdW": [-15.1, -9.9, -6.3], "RPBE": [-14.6, -9.6, -6.0], "range": [2.7, 2.3, 2.1], "range_without_RPBE": [2.5, 2.2, 1.8]}}, "backward": {"rev-vdW-DF2_zero_point_change_to_the_top_eV": -0.08, "rev-vdW-DF2_prefactor_over_the_top_at_300_°C_per_s": "2.8e+12", "log10_rate_constant_per_s": {"rev-vdW-DF2": [13.0, 13.1, 13.0], "r²SCAN+rVV10": [11.7, 11.9, 12.0], "optB88-vdW": [13.0, 13.1, 13.1], "RPBE": [13.0, 13.1, 13.1], "range": [1.3, 1.2, 1.1], "range_without_RPBE": [1.3, 1.2, 1.1]}}}, "in_rev-vdW-DF2": {"apart": {"Mo(NH2)Br*": "Mo to 4 Mo; Br to 1 Mo; N to 1 Mo", "H*": "H to 4 Mo", "Mo(NH2)*": "Mo to 5 Mo and 1 N; N to 1 Mo", "HBr*": "Br to 1 Mo"}, "along_the_path": {"before": {"eV_against_the_top_on_the_structures_mesh": -2.31, "parting_Mo1–Br2_Å": 2.56, "forming_Br2–H6_Å": 2.9, "bonded": "Mo to 4 Mo; Br to 1 Mo; N to 1 Mo"}, "top": {"eV_against_the_top_on_the_structures_mesh": 0.0, "parting_Mo1–Br2_Å": 2.55, "forming_Br2–H6_Å": 1.66, "bonded": "Mo to 4 Mo; Br to 1 Mo; N to 1 Mo"}, "after": {"eV_against_the_top_on_the_structures_mesh": -0.15, "parting_Mo1–Br2_Å": 2.6, "forming_Br2–H6_Å": 1.53, "bonded": "Mo to 4 Mo; N to 1 Mo"}}, "at_the_top": {"bonds_to_the_slab_Å": {"Mo1–Mo(s)": [2.27, 2.84, 2.88, 3.11], "Br2–Mo(s)": [2.98], "N3–Mo(s)": [2.14]}, "own_bonds_Å": {"Mo1–Br2": 2.55, "Mo1–N3": 2.09, "N3–H4": 1.03, "N3–H5": 1.03, "Br2–H6": 1.66}, "bader_charge_e": -0.32, "bader_charges_e": {"Mo1": 0.5, "Br2": -0.28, "N3": -1.19, "H4": 0.36, "H5": 0.35, "H6": -0.06}, "work_function_eV": {"clean": 4.15, "with_it": 3.9}, "d_band_centre_of_the_bonded_atoms_when_clean_eV": -0.3, "largest_move_of_a_slab_atom_Å": 0.35, "wavenumbers_cm-1": "500i 45 65 103 114 180 199 223 315 409 517 610 699 722 1033 1476 3311 3400", "structure_Å": "Mo1 0.00 0.00 1.66; Br2 1.59 -1.74 2.64; N3 -1.21 1.68 1.93; H4 -0.79 2.47 2.45; H5 -2.15 1.50 2.32; H6 0.65 -1.50 3.98; Mo(s) -1.10 -1.02 -0.04; Mo(s) 1.70 1.76 -0.26; Mo(s) -1.15 1.87 -0.20; Mo(s) 1.81 -1.07 -0.26"}}, "notes": ["In optB88-vdW, RPBE the top lies below the reactants or the products, so the barrier is only the rise to the higher of those."], "doubts": ["Some of these results are doubtful; see the notes after them."], "notes_on_the_results": {"doubts": ["Mo(NH2)Br* had the program's warning on its electronic state: density in vacuum."]}, "run_times": ["a search for a fragment's poses with the learned potential PET-MAD (113 atoms): 658 s on 16 vCPUs (AMD EPYC).", "a search for a step's saddles with the learned potential PET-MAD (114 atoms): 1,667 s on 16 vCPUs (Intel Xeon).", "rev-vdW-DF2 search for a saddle and its ends in our DFT code, with the learned potential PET-MAD choosing the steps, 2 runs (114 atoms): 784 to 2,384 s each on 16 vCPUs (AMD EPYC).", "rev-vdW-DF2 relaxation of a slab in our DFT code (108 atoms): 56 s on 16 vCPUs (AMD EPYC).", "rev-vdW-DF2 single point on a slab in our DFT code, with a search for lower electronic states, 3 runs (108 to 114 atoms): 31 to 1,487 s each on 16 vCPUs (AMD EPYC, Intel Xeon).", "r²SCAN+rVV10 single point on a slab in our DFT code, with a search for lower electronic states, 2 runs (108 to 114 atoms): 176 to 227 s each on 16 vCPUs (AMD EPYC).", "optB88-vdW single point on a slab in our DFT code, with a search for lower electronic states, 2 runs (108 to 114 atoms): 95 to 205 s each on 16 vCPUs (Intel Xeon).", "RPBE single point on a slab in our DFT code, with a search for lower electronic states, 2 runs (108 to 114 atoms): 122 to 126 s each on 16 vCPUs (Intel Xeon).", "searches for saddles and their ends with a learned potential, and not DFT (114 atoms): 42 s on one shared H100.", "rev-vdW-DF2 force constants of an adsorbate by finite differences in our DFT code (114 atoms): 922 s on 16 vCPUs (AMD EPYC)."]}